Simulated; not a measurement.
{"formula": "BaNb4O6", "space_group": "P4/mmm", "property": "phonon spectrum", "method": {"name": "harmonic phonons by finite displacements in r²SCAN", "program": "The DFT code for the forces and phonopy 4.13 for the interpolation, with our own scripts for the force constants and sums", "known_error": "In our tests on crystals that r²SCAN makes metals without moments, the entropy at 298 K was typically 2% from the measured one and at worst 13% too low (13 crystals), the highest optical frequency at Γ, without any longitudinal shift, typically 4% and at worst 14% (14), and the zone's boundary wasn't tested."}, "notes": ["The force constants are from frozen waves at 6 distinct wavevectors, on a superlattice that is at least 8 Å across.", "The electrons are smeared by 0.15 eV, which weakens any anomaly that comes from the Fermi surface.", "On a superlattice under 10 Å across the displacements may be off by 5% or more, since it has few of the long waves on which they rest.", "The sums over the modes are given whether or not the crystal survives to each temperature, and leave out anharmonicity, thermal expansion and the electrons' part.", "The k-points can move a metal's low modes far: in our tests a denser mesh raised one by half in one metal, and made a large imaginary one real in another.", "An instability that the Fermi surface causes between the calculated wavevectors could be missed, as could a weak one to a uniform strain.", "The Debye temperature is that of a Debye spectrum with the same mean frequency, and can lie far from the usual one, which rests on the sound waves.", "The dispersion's lines are in the reciprocal axes of the conventional cell, and run from Γ up to the wave that doubles the primitive cell. A point with * is interpolated, which is least sure for the lowest branches, and can make a real mode imaginary. On a superlattice under 10 Å across, a low mode with * can be off by half or more, as one was in our test of HfVGe."], "caution": "Some of these results are doubtful; see the notes after them.", "structure": {"cell": {"a": 4.192, "c": 8.215}, "sites": [["Ba", "1a", 0, 0, 0], ["Nb", "2e", 0, 0.5, 0.5], ["Nb", "2h", 0.5, 0.5, 0.2536], ["O", "1b", 0, 0, 0.5], ["O", "1c", 0.5, 0.5, 0], ["O", "4i", 0, 0.5, 0.243]], "relaxed_in": "r²SCAN", "starting_structure": "a calculated one from the Materials Project"}, "values": {"has_imaginary_modes": false, "highest_frequency_cm-1": 633, "optical_frequencies_at_gamma_cm-1": [95, 95, 122, 162, 162, 167, 167, 185, 185, 197, 236, 258, 263, 263, 316, 316, 316, 316, 328, 464, 465, 465, 469, 481, 481, 504, 531, 531, 546, 561], "frequencies_at_zone_boundary_cm-1": {"Z": [66, 66, 74, 74, 103, 117, 140, 140, 183, 183, 192, 192, 201, 203, 249, 249, 265, 312, 312, 318, 318, 328, 471, 472, 472, 477, 477, 496, 508, 531, 531, 535, 536], "X": [85, 92, 101, 132, 137, 143, 170, 172, 200, 205, 224, 226, 246, 256, 273, 280, 286, 297, 299, 315, 353, 364, 454, 470, 476, 477, 507, 517, 523, 529, 564, 569, 633], "R": [85, 94, 100, 123, 144, 156, 159, 169, 171, 217, 240, 244, 251, 257, 261, 271, 280, 302, 305, 309, 350, 357, 461, 472, 478, 492, 496, 519, 523, 523, 557, 569, 633], "A": [99, 99, 100, 133, 133, 156, 194, 211, 220, 236, 236, 240, 264, 264, 266, 279, 279, 285, 302, 324, 371, 403, 490, 490, 492, 492, 497, 524, 534, 607, 623, 623, 630], "M": [100, 100, 100, 150, 150, 156, 212, 221, 221, 225, 226, 235, 236, 255, 255, 288, 298, 306, 306, 326, 388, 390, 478, 478, 500, 500, 502, 514, 532, 614, 623, 623, 626]}, "dispersion_cm-1": {"(ζ, 0, 0)": {"ζ = 0": [0, 0, 0, 95, 95, 122, 162, 162, 167, 167, 185, 185, 197, 236, 258, 263, 263, 316, 316, 316, 316, 328, 464, 465, 465, 469, 481, 481, 504, 531, 531, 546, 561], "ζ = 1/4*": [70, 72, 94, 105, 109, 160, 167, 174, 174, 192, 197, 212, 224, 238, 264, 273, 274, 305, 309, 315, 344, 344, 460, 467, 471, 478, 502, 505, 524, 527, 544, 545, 584], "ζ = 1/2": [85, 92, 101, 132, 137, 143, 170, 172, 200, 205, 224, 226, 246, 256, 273, 280, 286, 297, 299, 315, 353, 364, 454, 470, 476, 477, 507, 517, 523, 529, 564, 569, 633]}, "(ζ, ζ, 0)": {"ζ = 0": [0, 0, 0, 95, 95, 122, 162, 162, 167, 167, 185, 185, 197, 236, 258, 263, 263, 316, 316, 316, 316, 328, 464, 465, 465, 469, 481, 481, 504, 531, 531, 546, 561], "ζ = 1/4*": [89, 90, 91, 114, 154, 162, 186, 191, 202, 205, 205, 216, 244, 261, 262, 272, 286, 289, 304, 308, 361, 365, 470, 473, 481, 495, 507, 516, 528, 550, 553, 579, 581], "ζ = 1/2": [100, 100, 100, 150, 150, 156, 212, 221, 221, 225, 226, 235, 236, 255, 255, 288, 298, 306, 306, 326, 388, 390, 478, 478, 500, 500, 502, 514, 532, 614, 623, 623, 626]}, "(0, 0, ζ)": {"ζ = 0": [0, 0, 0, 95, 95, 122, 162, 162, 167, 167, 185, 185, 197, 236, 258, 263, 263, 316, 316, 316, 316, 328, 464, 465, 465, 469, 481, 481, 504, 531, 531, 546, 561], "ζ = 1/4*": [38, 38, 62, 90, 90, 122, 147, 147, 182, 182, 185, 185, 199, 222, 257, 257, 262, 314, 314, 318, 318, 328, 467, 468, 468, 479, 479, 486, 500, 531, 531, 537, 555], "ζ = 1/2": [66, 66, 74, 74, 103, 117, 140, 140, 183, 183, 192, 192, 201, 203, 249, 249, 265, 312, 312, 318, 318, 328, 471, 472, 472, 477, 477, 496, 508, 531, 531, 535, 536]}}, "density_of_states": {"bin_width_cm-1": 40, "percent_of_modes": [0, 1, 9, 7, 9, 11, 11, 11, 3, 3, 0, 6, 13, 7, 4, 3]}, "mean_frequency_cm-1": 320, "mean_frequency_by_element_cm-1": {"Ba": 99, "Nb": 221, "O": 422}, "debye_temperature_of_the_mean_frequency_K": 613, "widest_gap_cm-1": 51, "branch_groups": [{"branches": 22, "range_cm-1": [0, 403], "kinetic_energy_percent": {"Nb": 52, "O": 34, "Ba": 14}}, {"branches": 11, "range_cm-1": [454, 633], "kinetic_energy_percent": {"O": 95}}], "zero_point_energy_meV_per_atom": 59.4, "vibrational_free_energy_meV_per_atom": {"50 K": 59, "100 K": 58, "200 K": 48, "298 K": 31, "600 K": -60, "1000 K": -237}, "vibrational_entropy_J_per_K_mol_atoms": {"50 K": 1.1, "100 K": 4.8, "200 K": 13.3, "298 K": 20.6, "600 K": 36.1, "1000 K": 48.3}, "isochoric_heat_capacity_J_per_K_mol_atoms": {"50 K": 2.8, "100 K": 8.4, "200 K": 16.3, "298 K": 20.0, "600 K": 23.5, "1000 K": 24.4}, "isochoric_specific_heat_at_298_K_J_per_g_K": 0.365, "mean_on_site_force_constant_N_per_m": {"Ba": 87, "Nb": 304, "O": 184}, "rms_displacement_along_one_axis_at_298_K_Å": {"Ba": 0.08, "Nb": 0.052, "O": 0.071}, "rms_displacement_along_one_axis_at_0_K_Å": {"Ba": 0.036, "Nb": 0.031, "O": 0.054}, "rms_displacement_by_axis_at_298_K_Å": {"Ba": {"c": 0.077, "perpendicular to c": 0.081}, "Nb": {"c": 0.055, "perpendicular to c": 0.05}, "O": {"c": 0.069, "perpendicular to c": 0.072}}}, "ground_state": {"method": "r²SCAN", "program": "dft", "energy_above_hull_meV_per_atom": 0, "magnetic_order": "none"}, "notes_on_the_results": {"notes": ["The zone's boundary is listed only where a wave doubles the cell. The softest mode there has 84% of its kinetic energy on Nb and 16% on O, and moves the atoms mostly perpendicular to c.", "It's calculated as a metal, without LO–TO splitting, so if the real crystal has a gap, the top of each band of modes may be too low."]}, "run_times": {"this_property": ["r²SCAN single point (11 atoms, 512 k-points): 9 s on 4 vCPUs (AMD EPYC).", "r²SCAN single point, 35 runs: from 16 s (11 atoms, 512 k-points) to 85 s (22 atoms, 256 k-points) on 16 vCPUs, summing to 24 min.", "phonopy, phonon spectrum and thermal properties from given force constants (11 atoms): 1 s on 4 vCPUs (Intel Xeon).", "phonopy, phonon density of states from given force constants (11 atoms): 1 s on 4 vCPUs (Intel Xeon).", "phonopy, phonon dispersion from given force constants (11 atoms): 1 s on 4 vCPUs (Intel Xeon).", "Together these used 6.4 vCPU-hours."]}}